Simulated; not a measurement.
{"material": "GaN with Y on 16.7% of the cation sites, as a (0001) film at +3% biaxial strain", "series": ["GaN with 8 X on cation sites, in a cell of 48 formula units, as a film at +3% strain: the element X changes", "Wurtzites with 8 Y on cation sites, in a cell of 48 formula units, as a film at +3% strain: the host changes", "GaN with n Y on cation sites, in a cell of 48 formula units, as a film at +3% strain: the number n changes", "GaN with 8 Y on cation sites, in a cell of 48 formula units, as a film: the strain changes"], "method": "Plane-wave PAW DFT in our DFT code, with static nuclei, in a neutral periodic cell of 48 formula units, Ga40Y8N48. Structures were searched with the learned potential PET-MAD, which also proposed the steps, and relaxed on r²SCAN+rVV10's forces at the k-point (¼, ¼, ¼). Values in r²SCAN, PBEsol and LDA are each relaxed again in that functional, on its own lattice, and HSE06's are single points on the r²SCAN+rVV10 structures. Energies, gaps and charges are taken on four k-points that include Γ, after a search for lower electronic states, which also tries spin in the main method, and in the others if the gap is narrow. A gap is between the last filled and the first empty level there, a defect's included. The smooth cutoff is centred at 570 eV, or 510 eV in HSE06. The film is a bulk cell with no surfaces, whose plane is held at this strain from the same composition's stress-free wurtzite phase (positive is tensile). Its height is free. The cations are in one fixed quasi-random arrangement. Coordinations are Hoppe's effective ones, with their weighted bond lengths. The layered structure is the wurtzite's own cell, relaxed with each column's mean buckling held at zero, so it needn't be a minimum. Two cells' levels are lined up by the mean electrostatic potential at their N atoms. There is no vibrational, surface or interface energy.", "known_errors": ["The checks against measurements give mean differences, for r²SCAN+rVV10 unless another method is named. Our marks were set beforehand. A value's is in brackets, and changes between compositions or stresses have to be within 50% of their size, with 80% going the right way.", "The lattice constant a, against AlScN and GaScN films: 0.8% off on 13 values (mark 1%); the changes are 31% off; 9 of 9 go the right way. This met our marks.", "The ratio c/a, against AlScN, AlBN, GaScN and ZnMgO films: 0.9% off on 20 values (mark 1.5%); the changes are 33% off; 12 of 12 go the right way. This met our marks.", "The HSE06 gap, against AlScN, AlBN, AlYN and ZnMgO films: 12% off on 13 values (mark 10%); the changes are 39% off; 7 of 8 go the right way. This missed our marks.", "The dopant's share past which rock salt is lower than wurtzite, against where it first appears in films: 33% off on 4 values (mark 25%). This missed our marks. It's 49% against 35 to 40% in AlScN, 37% against 58% in ZnMgO, and 19% against 30% in AlCrN.", "Other dopants weren't checked, nor the effects of vacancies or strain.", "VASP's r²SCAN+rVV10 differs by 1% on 7 energies (of 339 meV per formula unit on average).", "In undoped crystals, on 33 energies (of 350 meV per formula unit on average), the differences from the RPA are 3% for r²SCAN+rVV10, 5% for r²SCAN, 9% for PBEsol, 6% for LDA and 4% for HSE06.", "A doped cell's stress-free phases are searched twice, the second time harder. So a lower form may remain.", "Another quasi-random arrangement of the dopants changed 36 energies between phases by 5% on average, and 27 meV per formula unit at most."], "energy_over_the_wurtzite_phase_meV_per_formula_unit": {"layered hexagonal (held flat)": {"r²SCAN+rVV10": 321.4, "r²SCAN": 325.0, "PBEsol": 297.6, "LDA": 310.3, "HSE06": 328.6, "methods_agree_on_the_sign": "yes"}}, "lowest_of_these": {"r²SCAN+rVV10": "wurtzite", "r²SCAN": "wurtzite", "PBEsol": "wurtzite", "LDA": "wurtzite", "HSE06": "wurtzite"}, "changes": {"from": "GaN with Y on 16.7% of the cation sites, as a (0001) film at 0% biaxial strain", "the layered hexagonal (held flat) phase's energy over the wurtzite phase's, in meV per formula unit": {"r²SCAN+rVV10": -125.2, "r²SCAN": -114.5, "PBEsol": -122.6, "LDA": -131.9, "HSE06": -116.8, "methods_agree_on_the_sign": "yes"}, "the wurtzite phase's gap, in eV": {"r²SCAN+rVV10": -0.44, "r²SCAN": -0.44, "PBEsol": -0.42, "LDA": -0.41, "HSE06": -0.46, "methods_agree_on_the_sign": "yes"}, "the wurtzite phase's last filled and first empty levels, in eV": {"HSE06": [0.24, -0.22]}}, "phases": {"wurtzite": {"search": "PET-MAD relaxed 17 starts, of which 17 kept this phase, and r²SCAN+rVV10 refined 1.", "r²SCAN+rVV10": {"a_A": 3.383, "c_A": 5.122, "c_over_a": 1.514, "mean_u": 0.3932, "least_and_most_buckling_of_a_column_A": [0.2, 0.63], "volume_per_cation_site_A3": 25.38, "by_element": {"Ga": {"coordination": 4.0, "bond_A": 1.984, "bader_charge_e": 1.63}, "Y": {"coordination": 4.1, "bond_A": 2.25, "bader_charge_e": 2.02}, "N": {"coordination": 3.7, "bond_A": 2.005, "bader_charge_e": -1.69}}, "mean_stress_in_the_plane_GPa": 9.1}, "r²SCAN": {"a_A": 3.391, "c_A": 5.137}, "PBEsol": {"a_A": 3.386, "c_A": 5.123}, "LDA": {"a_A": 3.355, "c_A": 5.076}, "gap_eV": {"r²SCAN+rVV10": 1.89, "r²SCAN": 1.89, "PBEsol": 1.47, "LDA": 1.66, "HSE06": 2.7}}, "layered hexagonal (held flat)": {"r²SCAN+rVV10": {"a_A": 3.383, "c_A": 4.825, "c_over_a": 1.426, "mean_u": 0.5, "least_and_most_buckling_of_a_column_A": [0.0, 0.0], "volume_per_cation_site_A3": 23.91, "by_element": {"Ga": {"coordination": 3.4, "bond_A": 1.934, "bader_charge_e": 1.66}, "Y": {"coordination": 4.5, "bond_A": 2.227, "bader_charge_e": 2.0}, "N": {"coordination": 3.2, "bond_A": 1.956, "bader_charge_e": -1.72}}, "mean_stress_in_the_plane_GPa": -3.7}, "r²SCAN": {"a_A": 3.391, "c_A": 4.862}, "PBEsol": {"a_A": 3.386, "c_A": 4.816}, "LDA": {"a_A": 3.355, "c_A": 4.769}, "gap_eV": {"r²SCAN+rVV10": 1.68, "r²SCAN": 1.66, "PBEsol": 1.25, "LDA": 1.47, "HSE06": 2.45}, "last_filled_and_first_empty_levels'_shifts_from_the_wurtzite_phase_eV": {"HSE06": [0.43, 0.18]}}}, "r²SCAN+rVV10_structure_of_the_wurtzite_phase": {"cell_A": [[10.149, 0.0, 0.0], [0.0, 11.719, 0.0], [0.0, 0.0, 10.244]], "fractional_positions": {"Ga": "0.0029 0.0009 0.0012; 0.1629 0.2468 0.9992; 0.9977 0.1619 0.2514; 0.1598 0.4078 0.2490; 0.9923 0.0002 0.5024; 0.1560 0.2500 0.5024; 0.9972 0.1669 0.7507; 0.1626 0.4106 0.7531; 0.0103 0.5051 0.9986; 0.1568 0.7568 0.0016; 0.0043 0.6751 0.2534; 0.1536 0.9230 0.2500; 0.9931 0.4980 0.5068; 0.1538 0.7572 0.5036; 0.9958 0.6685 0.7499; 0.1583 0.9225 0.7537; 0.3271 0.9995 0.0064; 0.4991 0.2517 0.0053; 0.3288 0.1748 0.2477; 0.5064 0.4006 0.2560; 0.5061 0.2421 0.4983; 0.3296 0.1579 0.7538; 0.3309 0.4890 0.0138; 0.4955 0.7543 0.9991; 0.5080 0.9256 0.2537; 0.5118 0.7541 0.5076; 0.4964 0.9187 0.7496; 0.8342 0.2493 0.9976; 0.6706 0.1588 0.2547; 0.6756 0.9972 0.5067; 0.8337 0.2505 0.5052; 0.6692 0.1662 0.7471; 0.8408 0.4205 0.7579; 0.6609 0.4976 0.0001; 0.8473 0.7515 0.0008; 0.8390 0.9207 0.2545; 0.6793 0.5011 0.5097; 0.8345 0.7494 0.5052; 0.6779 0.6733 0.7567; 0.8436 0.9139 0.7494", "Y": "0.3311 0.0027 0.4824; 0.5053 0.4054 0.7394; 0.3256 0.6738 0.2324; 0.3266 0.4916 0.4754; 0.3274 0.6706 0.7450; 0.6685 0.0006 0.9838; 0.8421 0.4127 0.2384; 0.6695 0.6728 0.2392", "N": "0.9975 0.0048 0.1919; 0.1584 0.2464 0.1898; 0.9951 0.1632 0.4444; 0.1339 0.4044 0.4373; 0.9976 0.0054 0.6932; 0.1631 0.2452 0.6956; 0.9981 0.1654 0.9416; 0.1669 0.4119 0.9464; 0.0251 0.5168 0.1865; 0.1470 0.7692 0.1888; 0.9971 0.6635 0.4458; 0.1416 0.9131 0.4386; 0.0026 0.5006 0.6995; 0.1425 0.7643 0.6934; 0.0035 0.6657 0.9399; 0.1650 0.9203 0.9462; 0.3300 0.0056 0.2062; 0.5034 0.2399 0.1962; 0.3290 0.1926 0.4365; 0.5263 0.4054 0.4547; 0.3264 0.9956 0.7007; 0.4974 0.2197 0.6860; 0.3318 0.1657 0.9476; 0.4937 0.4156 0.9565; 0.3346 0.4750 0.2145; 0.4987 0.7755 0.1854; 0.3320 0.6869 0.4637; 0.5229 0.9122 0.4448; 0.3170 0.4884 0.6915; 0.5209 0.7588 0.6982; 0.3275 0.6606 0.9755; 0.4776 0.9110 0.9388; 0.6721 0.9995 0.2019; 0.8329 0.2287 0.1876; 0.6723 0.1613 0.4473; 0.8338 0.4153 0.4566; 0.6731 0.9986 0.7060; 0.8333 0.2532 0.6970; 0.6651 0.1887 0.9358; 0.8388 0.4194 0.9551; 0.6499 0.4894 0.1882; 0.8539 0.7628 0.1900; 0.6709 0.6642 0.4572; 0.8342 0.9143 0.4477; 0.6880 0.5117 0.7024; 0.8373 0.7524 0.6958; 0.6693 0.6695 0.9542; 0.8560 0.9079 0.9380"}}, "run_times": ["one phase's search with PET-MAD, and its r²SCAN+rVV10 relaxations in our DFT code (96 atoms): 162 s on 4 vCPUs (AMD EPYC).", "one phase's search with PET-MAD, and its r²SCAN+rVV10 relaxations in our DFT code (96 atoms): 152 s on 8 vCPUs (AMD EPYC).", "one phase's r²SCAN+rVV10 relaxations in our DFT code as a clamped film, with starts and steps from PET-MAD (96 atoms): 345 s on 8 vCPUs (Intel Xeon).", "one route's r²SCAN+rVV10 relaxations and elastic bands in our DFT code, with starts and steps from PET-MAD (96 atoms): 799 s on 8 vCPUs (Intel Xeon).", "r²SCAN+rVV10 single points in our DFT code, with a search for lower electronic states and Bader charges (96 atoms): 542 s on 8 vCPUs (AMD EPYC).", "the phases, bands and saddle relaxed again in r²SCAN, in our DFT code, with steps from PET-MAD (96 atoms): 576 s on 8 vCPUs (Intel Xeon).", "r²SCAN single points in our DFT code, with a search for lower electronic states (96 atoms): 792 s on 8 vCPUs (Intel Xeon).", "the phases, bands and saddle relaxed again in PBEsol, in our DFT code, with steps from PET-MAD (96 atoms): 1,014 s on 8 vCPUs (Intel Xeon).", "PBEsol single points in our DFT code, with a search for lower electronic states (96 atoms): 264 s on 8 vCPUs (Intel Xeon).", "the phases, bands and saddle relaxed again in LDA, in our DFT code, with steps from PET-MAD (96 atoms): 415 s on 8 vCPUs (Intel Xeon).", "LDA single points in our DFT code, with a search for lower electronic states (96 atoms): 83 s on 8 vCPUs (AMD EPYC).", "HSE06 single points in our DFT code, with a search for lower electronic states (96 atoms): 31 s on one H100."]}